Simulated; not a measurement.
{"material": "amorphous NdTaO₄ on GaN", "family": "amorphous insulators on GaN and silicon carbide", "design": {"channel": "GaN", "host": "Ta", "guest": "Nd", "share": 0.5, "nitrogen": 0}, "what": "one periodic stack of amorphous NdTaO₄ and GaN(0001), with two interfaces", "formula": "Ga120Nd17Ta17H18N120O77", "method": "Quenched from the melt with the learned potential PET-MAD, and partly relaxed in r²SCAN (our DFT code) with the channel's inner planes held. The barriers use this stack's line-up, HSE06 edges for the channel, and dielectric-dependent PBE0 edges for the vibrating glass. The channel is two mirrored halves, whose backs are capped with hydrogen and face each other across a gap.", "check_against_measurements": {"summary": "Barriers for holes were compared with 18 photoemission values from three groups, mostly of simple oxides on GaN. A change of insulator within one group's values was 0.63 eV off, against 1.03 eV for predicting no change, but among the metal oxides alone it was hardly better than predicting no change. Barriers for electrons failed the same check (1.6 eV off, no better than no change), and oxynitrides, the interface's own dipole and the other properties are unchecked.", "properties": {"barrier for holes": {"bar": "missed, with an error in a change of 0.63 eV, where 0.5 was allowed and predicting no change gives 1.03", "least_change_taken_as_resolved": "0.65 eV"}}, "failed": {"barrier for electrons": "an error in a change of 1.63 eV, against a bar of 0.50 and 1.60 for predicting no change"}}, "known_limit": "Against 12 measured cases on GaN and SiC, ten of this method's conduction edges were within about 0.8 eV, as often high as low. MgO's was about 3 eV too low, and that of an oxide of Al and Ti 1.5 eV too high. So a change in the barrier for electrons between insulators was no better than predicting none. Where our DFT code holds a lanthanide's 4f shell in the core, it uses pslibrary's PAW files with an added f projector. That projector was set by agreement with VASP, so a repeat in VASP isn't wholly independent.", "caveats": ["The learned potential treated Nd as La. DFT has Nd with its 4f shell in the core, so the edges leave out any 4f levels.", "By our own rule, a cell is partly crystallised if its cations' strongest Bragg peak is over half a perfect crystal's. Glassy ones have 0.15 to 0.4 of it, and some lie between.", "The hybrid's gaps of these glasses can miss those of real films by about 2 eV either way. Silica's is 9.9 eV against a measured 8.9 (Afanas'ev and Stesmans, 2000), and MgO's barriers on GaN are 2.3 eV for holes and 0.1 for electrons, against a measured 1.2 and 2.8 (Supardan and colleagues, 2019)."], "against_photoemission": "This very pair wasn't compared. In the check's Ta₂O₅ on GaN, the insulator's conduction edge over the channel's valence edge is 0.78 eV above one group's measured value, and the barrier for holes is 0.44 eV above one group's measured value. This design may miss by another amount.", "quench_ps": 14.1, "partly_crystallised": false, "strongest_bragg_peak_of_the_cations": 0.279, "barriers_ev": {"electrons": 2.072, "holes": 0.686}, "r2scan_gap_at_one_k_point_ev": 2.236, "largest_force_left_ev_angstrom": 0.367, "structure_from_learned_potential": {"lattice_angstrom": [[9.567, 5.524, 0.0], [-9.567, 5.524, 0.0], [0.0, 0.0, 46.697]], "sites_fractional": [["Ga", 0.0008, 0.4961, 0.6033], ["Ga", 0.1664, 0.8297, 0.6001], ["Ga", 0.0051, 0.0019, 0.6007], ["Ga", 0.1718, 0.3331, 0.5985], ["Ga", 0.336, 0.6659, 0.6011], ["Ga", 0.336, 0.1649, 0.6002], ["Ga", 0.5003, 0.4975, 0.6], ["Ga", 0.6733, 0.8329, 0.5983], ["Ga", 0.5029, 0.0028, 0.6017], ["Ga", 0.6686, 0.3318, 0.6015], ["Ga", 0.8335, 0.6647, 0.6004], ["Ga", 0.8397, 0.1699, 0.6007], ["N", 0.1664, 0.6624, 0.5882], ["N", 0.3346, 0.9964, 0.5869], ["N", 0.1715, 0.1667, 0.5863], ["N", 0.337, 0.5013, 0.5866], ["N", 0.5038, 0.835, 0.5882], ["N", 0.5024, 0.3321, 0.5872], ["N", 0.667, 0.6634, 0.586], ["N", 0.8392, 0.0032, 0.587], ["N", 0.6715, 0.1673, 0.5874], ["N", 0.8362, 0.4982, 0.5881], ["N", 0.9994, 0.8316, 0.5871], ["N", 0.0041, 0.3347, 0.5868], ["Ga", 0.166, 0.6654, 0.5458], ["Ga", 0.3336, 0.9994, 0.5452], ["Ga", 0.1673, 0.1664, 0.5448], ["Ga", 0.3341, 0.5005, 0.5449], ["Ga", 0.5001, 0.8338, 0.5456], ["Ga", 0.5005, 0.3331, 0.5452], ["Ga", 0.6668, 0.6658, 0.5446], ["Ga", 0.8348, 0.0012, 0.545], ["Ga", 0.6673, 0.1668, 0.5454], ["Ga", 0.834, 0.4995, 0.5458], ["Ga", 0.9997, 0.8331, 0.5452], ["Ga", 0.0001, 0.334, 0.5452], ["N", 0.0, 0.5, 0.5315], ["N", 0.1667, 0.8333, 0.5315], ["N", 0.0, 0.0, 0.5315], ["N", 0.1667, 0.3333, 0.5315], ["N", 0.3333, 0.6667, 0.5315], ["N", 0.3333, 0.1667, 0.5315], ["N", 0.5, 0.5, 0.5315], ["N", 0.6667, 0.8333, 0.5315], ["N", 0.5, 0.0, 0.5315], ["N", 0.6667, 0.3333, 0.5315], ["N", 0.8333, 0.6667, 0.5315], ["N", 0.8333, 0.1667, 0.5315], ["Ga", 0.0, 0.5, 0.4896], ["Ga", 0.1667, 0.8333, 0.4896], ["Ga", 0.0, 0.0, 0.4896], ["Ga", 0.1667, 0.3333, 0.4896], ["Ga", 0.3333, 0.6667, 0.4896], ["Ga", 0.3333, 0.1667, 0.4896], ["Ga", 0.5, 0.5, 0.4896], ["Ga", 0.6667, 0.8333, 0.4896], ["Ga", 0.5, 0.0, 0.4896], ["Ga", 0.6667, 0.3333, 0.4896], ["Ga", 0.8333, 0.6667, 0.4896], ["Ga", 0.8333, 0.1667, 0.4896], ["N", 0.1667, 0.6667, 0.4759], ["N", 0.3333, 1.0, 0.4759], ["N", 0.1667, 0.1667, 0.4759], ["N", 0.3333, 0.5, 0.4759], ["N", 0.5, 0.8333, 0.4759], ["N", 0.5, 0.3333, 0.4759], ["N", 0.6667, 0.6667, 0.4759], ["N", 0.8333, 1.0, 0.4759], ["N", 0.6667, 0.1667, 0.4759], ["N", 0.8333, 0.5, 0.4759], ["N", 0.0, 0.8333, 0.4759], ["N", 1.0, 0.3333, 0.4759], ["Ga", 0.1667, 0.6667, 0.434], ["Ga", 0.3333, 1.0, 0.434], ["Ga", 0.1667, 0.1667, 0.434], ["Ga", 0.3333, 0.5, 0.434], ["Ga", 0.5, 0.8333, 0.434], ["Ga", 0.5, 0.3333, 0.434], ["Ga", 0.6667, 0.6667, 0.434], ["Ga", 0.8333, 1.0, 0.434], ["Ga", 0.6667, 0.1667, 0.434], ["Ga", 0.8333, 0.5, 0.434], ["Ga", 0.0, 0.8333, 0.434], ["Ga", 1.0, 0.3333, 0.434], ["N", 0.0, 0.5, 0.4203], ["N", 0.1667, 0.8333, 0.4203], ["N", 0.0, 0.0, 0.4203], ["N", 0.1667, 0.3333, 0.4203], ["N", 0.3333, 0.6667, 0.4203], ["N", 0.3333, 0.1667, 0.4203], ["N", 0.5, 0.5, 0.4203], ["N", 0.6667, 0.8333, 0.4203], ["N", 0.5, 0.0, 0.4203], ["N", 0.6667, 0.3333, 0.4203], ["N", 0.8333, 0.6667, 0.4203], ["N", 0.8333, 0.1667, 0.4203], ["Ga", 0.0, 0.5, 0.3784], ["Ga", 0.1667, 0.8333, 0.3784], ["Ga", 0.0, 0.0, 0.3784], ["Ga", 0.1667, 0.3333, 0.3784], ["Ga", 0.3333, 0.6667, 0.3784], ["Ga", 0.3333, 0.1667, 0.3784], ["Ga", 0.5, 0.5, 0.3784], ["Ga", 0.6667, 0.8333, 0.3784], ["Ga", 0.5, 0.0, 0.3784], ["Ga", 0.6667, 0.3333, 0.3784], ["Ga", 0.8333, 0.6667, 0.3784], ["Ga", 0.8333, 0.1667, 0.3784], ["N", 0.1667, 0.6667, 0.3647], ["N", 0.3333, 1.0, 0.3647], ["N", 0.1667, 0.1667, 0.3647], ["N", 0.3333, 0.5, 0.3647], ["N", 0.5, 0.8333, 0.3647], ["N", 0.5, 0.3333, 0.3647], ["N", 0.6667, 0.6667, 0.3647], ["N", 0.8333, 1.0, 0.3647], ["N", 0.6667, 0.1667, 0.3647], ["N", 0.8333, 0.5, 0.3647], ["N", 0.0, 0.8333, 0.3647], ["N", 1.0, 0.3333, 0.3647], ["H", 0.3333, 1.0, 0.3428], ["H", 0.1667, 0.1667, 0.3428], ["H", 0.3333, 0.5, 0.3428], ["H", 0.5, 0.8333, 0.3428], ["H", 0.6667, 0.6667, 0.3428], ["H", 0.6667, 0.1667, 0.3428], ["H", 0.8333, 0.5, 0.3428], ["H", 0.0, 0.8333, 0.3428], ["H", 1.0, 0.3333, 0.3428], ["Ga", 0.0029, 0.505, 0.0014], ["Ga", 0.162, 0.8337, 0.0026], ["Ga", 0.9975, 0.9999, 0.0028], ["Ga", 0.163, 0.3301, 0.0032], ["Ga", 0.3326, 0.661, 0.001], ["Ga", 0.3357, 0.1696, 0.0008], ["Ga", 0.4947, 0.4995, 0.0008], ["Ga", 0.6668, 0.8343, 0.9988], ["Ga", 0.4999, 0.9961, 0.9991], ["Ga", 0.6706, 0.3336, 0.9985], ["Ga", 0.8318, 0.6618, 0.9981], ["Ga", 0.8316, 0.165, 0.001], ["N", 0.1704, 0.6708, 0.0144], ["N", 0.3348, 0.0008, 0.013], ["N", 0.1681, 0.1654, 0.0149], ["N", 0.3288, 0.4956, 0.0157], ["N", 0.4985, 0.8299, 0.0133], ["N", 0.5032, 0.3347, 0.0125], ["N", 0.6659, 0.6662, 0.0124], ["N", 0.831, 0.9986, 0.0146], ["N", 0.664, 0.1642, 0.013], ["N", 0.833, 0.499, 0.0141], ["N", 0.9935, 0.8304, 0.0142], ["N", 0.997, 0.334, 0.014], ["Ga", 0.1675, 0.667, 0.0561], ["Ga", 0.3344, 0.0004, 0.0555], ["Ga", 0.1673, 0.1665, 0.0565], ["Ga", 0.3334, 0.4999, 0.0567], ["Ga", 0.5003, 0.8331, 0.0553], ["Ga", 0.5013, 0.3339, 0.0552], ["Ga", 0.6674, 0.6672, 0.0548], ["Ga", 0.8323, 0.9993, 0.0561], ["Ga", 0.6662, 0.1666, 0.0552], ["Ga", 0.8328, 0.5, 0.0555], ["Ga", 0.9981, 0.832, 0.056], ["Ga", 0.9991, 0.3335, 0.0561], ["N", 0.0, 0.5, 0.0693], ["N", 0.1667, 0.8333, 0.0693], ["N", 0.0, 0.0, 0.0693], ["N", 0.1667, 0.3333, 0.0693], ["N", 0.3333, 0.6667, 0.0693], ["N", 0.3333, 0.1667, 0.0693], ["N", 0.5, 0.5, 0.0693], ["N", 0.6667, 0.8333, 0.0693], ["N", 0.5, 0.0, 0.0693], ["N", 0.6667, 0.3333, 0.0693], ["N", 0.8333, 0.6667, 0.0693], ["N", 0.8333, 0.1667, 0.0693], ["Ga", 0.0, 0.5, 0.1112], ["Ga", 0.1667, 0.8333, 0.1112], ["Ga", 0.0, 0.0, 0.1112], ["Ga", 0.1667, 0.3333, 0.1112], ["Ga", 0.3333, 0.6667, 0.1112], ["Ga", 0.3333, 0.1667, 0.1112], ["Ga", 0.5, 0.5, 0.1112], ["Ga", 0.6667, 0.8333, 0.1112], ["Ga", 0.5, 0.0, 0.1112], ["Ga", 0.6667, 0.3333, 0.1112], ["Ga", 0.8333, 0.6667, 0.1112], ["Ga", 0.8333, 0.1667, 0.1112], ["N", 0.1667, 0.6667, 0.1249], ["N", 0.3333, 1.0, 0.1249], ["N", 0.1667, 0.1667, 0.1249], ["N", 0.3333, 0.5, 0.1249], ["N", 0.5, 0.8333, 0.1249], ["N", 0.5, 0.3333, 0.1249], ["N", 0.6667, 0.6667, 0.1249], ["N", 0.8333, 1.0, 0.1249], ["N", 0.6667, 0.1667, 0.1249], ["N", 0.8333, 0.5, 0.1249], ["N", 0.0, 0.8333, 0.1249], ["N", 1.0, 0.3333, 0.1249], ["Ga", 0.1667, 0.6667, 0.1669], ["Ga", 0.3333, 1.0, 0.1669], ["Ga", 0.1667, 0.1667, 0.1669], ["Ga", 0.3333, 0.5, 0.1669], ["Ga", 0.5, 0.8333, 0.1669], ["Ga", 0.5, 0.3333, 0.1669], ["Ga", 0.6667, 0.6667, 0.1669], ["Ga", 0.8333, 1.0, 0.1669], ["Ga", 0.6667, 0.1667, 0.1669], ["Ga", 0.8333, 0.5, 0.1669], ["Ga", 0.0, 0.8333, 0.1669], ["Ga", 1.0, 0.3333, 0.1669], ["N", 0.0, 0.5, 0.1806], ["N", 0.1667, 0.8333, 0.1806], ["N", 0.0, 0.0, 0.1806], ["N", 0.1667, 0.3333, 0.1806], ["N", 0.3333, 0.6667, 0.1806], ["N", 0.3333, 0.1667, 0.1806], ["N", 0.5, 0.5, 0.1806], ["N", 0.6667, 0.8333, 0.1806], ["N", 0.5, 0.0, 0.1806], ["N", 0.6667, 0.3333, 0.1806], ["N", 0.8333, 0.6667, 0.1806], ["N", 0.8333, 0.1667, 0.1806], ["Ga", 0.0, 0.5, 0.2225], ["Ga", 0.1667, 0.8333, 0.2225], ["Ga", 0.0, 0.0, 0.2225], ["Ga", 0.1667, 0.3333, 0.2225], ["Ga", 0.3333, 0.6667, 0.2225], ["Ga", 0.3333, 0.1667, 0.2225], ["Ga", 0.5, 0.5, 0.2225], ["Ga", 0.6667, 0.8333, 0.2225], ["Ga", 0.5, 0.0, 0.2225], ["Ga", 0.6667, 0.3333, 0.2225], ["Ga", 0.8333, 0.6667, 0.2225], ["Ga", 0.8333, 0.1667, 0.2225], ["N", 0.1667, 0.6667, 0.2362], ["N", 0.3333, 1.0, 0.2362], ["N", 0.1667, 0.1667, 0.2362], ["N", 0.3333, 0.5, 0.2362], ["N", 0.5, 0.8333, 0.2362], ["N", 0.5, 0.3333, 0.2362], ["N", 0.6667, 0.6667, 0.2362], ["N", 0.8333, 1.0, 0.2362], ["N", 0.6667, 0.1667, 0.2362], ["N", 0.8333, 0.5, 0.2362], ["N", 0.0, 0.8333, 0.2362], ["N", 1.0, 0.3333, 0.2362], ["H", 0.3333, 1.0, 0.258], ["H", 0.1667, 0.1667, 0.258], ["H", 0.3333, 0.5, 0.258], ["H", 0.5, 0.8333, 0.258], ["H", 0.6667, 0.6667, 0.258], ["H", 0.6667, 0.1667, 0.258], ["H", 0.8333, 0.5, 0.258], ["H", 0.0, 0.8333, 0.258], ["H", 1.0, 0.3333, 0.258], ["Ta", 0.1865, 0.0139, 0.9406], ["O", 0.8621, 0.3388, 0.7068], ["O", 0.5413, 0.7289, 0.6812], ["O", 0.3594, 0.6574, 0.7268], ["Ta", 0.5451, 0.3702, 0.8231], ["O", 0.1714, 0.3319, 0.6383], ["O", 0.4592, 0.6934, 0.809], ["O", 0.1112, 0.0781, 0.8367], ["Ta", 0.635, 0.9766, 0.9318], ["Ta", 0.5043, 0.176, 0.6666], ["Ta", 0.2882, 0.4586, 0.9377], ["O", 0.5674, 0.2113, 0.8359], ["O", 0.233, 0.3021, 0.7381], ["Nd", 0.0337, 0.4163, 0.8795], ["Nd", 0.1173, 0.4332, 0.7355], ["O", 0.2687, 0.5198, 0.777], ["O", 0.3393, 0.5581, 0.8578], ["O", 0.5713, 0.9792, 0.8504], ["Ta", 0.0355, 0.3244, 0.6613], ["O", 0.0264, 0.2197, 0.693], ["O", 0.6533, 0.3193, 0.6414], ["O", 0.6707, 0.8457, 0.9592], ["O", 0.7551, 0.164, 0.8113], ["O", 0.4008, 0.4203, 0.9125], ["Nd", 0.0683, 0.0701, 0.7285], ["O", 0.7315, 0.7315, 0.8837], ["O", 0.9437, 0.9772, 0.7709], ["O", 0.8807, 0.1605, 0.8611], ["O", 0.5075, 0.5064, 0.6402], ["O", 0.4579, 0.5001, 0.9622], ["O", 0.7004, 0.3372, 0.9593], ["O", 0.6018, 0.1477, 0.7494], ["Nd", 0.6846, 0.9881, 0.6676], ["O", 0.9821, 0.4613, 0.6433], ["O", 0.82, 0.6354, 0.959], ["O", 0.3187, 0.8124, 0.6857], ["O", 0.1522, 0.8284, 0.6398], ["O", 0.8396, 0.1414, 0.9617], ["O", 0.0836, 0.0532, 0.9127], ["Nd", 0.3774, 0.9522, 0.7261], ["O", 0.8118, 0.3657, 0.8631], ["O", 0.7911, 0.8867, 0.8274], ["Nd", 0.9465, 0.1318, 0.8036], ["Nd", 0.9082, 0.9593, 0.8723], ["O", 0.8036, 0.6435, 0.6397], ["O", 0.9003, 0.336, 0.9216], ["O", 0.3278, 0.1686, 0.9596], ["Ta", 0.1342, 0.7058, 0.7918], ["O", 0.2808, 0.9186, 0.8213], ["O", 0.7104, 0.8308, 0.6374], ["O", 0.3406, 0.1454, 0.6396], ["Ta", 0.7652, 0.1769, 0.73], ["O", 0.8285, 0.0233, 0.9151], ["O", 0.3025, 0.8203, 0.7714], ["Nd", 0.2879, 0.3151, 0.8687], ["O", 0.3096, 0.6221, 0.9619], ["O", 0.0456, 0.8333, 0.8674], ["O", 0.2903, 0.0827, 0.7442], ["Nd", 0.5272, 0.2419, 0.9075], ["O", 0.1444, 0.316, 0.9629], ["Nd", 0.8248, 0.5885, 0.8674], ["Ta", 0.7173, 0.1686, 0.85], ["O", 0.0187, 0.5472, 0.9627], ["O", 0.0437, 0.5753, 0.7642], ["O", 0.7632, 0.0223, 0.715], ["O", 0.7099, 0.5396, 0.8194], ["O", 0.5728, 0.623, 0.7611], ["O", 0.8672, 0.1786, 0.6411], ["Ta", 0.9852, 0.1511, 0.9373], ["O", 0.5027, 0.275, 0.7873], ["O", 0.3264, 0.116, 0.8712], ["O", 0.5288, 0.8203, 0.91], ["O", 0.5868, 0.1005, 0.6935], ["O", 0.161, 0.6052, 0.8226], ["Ta", 0.8636, 0.4706, 0.9364], ["O", 0.0552, 0.9087, 0.6932], ["O", 0.2943, 0.9739, 0.9171], ["O", 0.2427, 0.555, 0.9105], ["Nd", 0.4434, 0.3147, 0.7407], ["O", 0.1408, 0.8525, 0.9629], ["Ta", 0.3427, 0.6659, 0.68], ["O", 0.3273, 0.0669, 0.6873], ["Nd", 0.8127, 0.4855, 0.6755], ["O", 0.1658, 0.4965, 0.6857], ["O", 0.5641, 0.3251, 0.6931], ["O", 0.5691, 0.8861, 0.7659], ["Nd", 0.5537, 0.7674, 0.8561], ["O", 0.0046, 0.7591, 0.8018], ["Nd", 0.2295, 0.7357, 0.9306], ["Ta", 0.6506, 0.6574, 0.659], ["O", 0.3381, 0.6609, 0.6403], ["O", 0.9108, 0.2274, 0.7569], ["Nd", 0.6526, 0.6481, 0.9317], ["O", 0.0213, 0.0315, 0.963], ["O", 0.5332, 0.3883, 0.8651], ["O", 0.6328, 0.111, 0.9056], ["O", 0.9989, 0.5981, 0.9053], ["Nd", 0.5039, 0.043, 0.7953], ["Ta", 0.1616, 0.9756, 0.6604], ["Ta", 0.1962, 0.9759, 0.8478], ["O", 0.5232, 0.0313, 0.6409], ["Nd", 0.798, 0.7603, 0.7884], ["O", 0.7189, 0.477, 0.9112], ["Ta", 0.2777, 0.5143, 0.8183], ["Ta", 0.4553, 0.6953, 0.7639], ["O", 0.5078, 0.9793, 0.9592], ["O", 0.0435, 0.0183, 0.6395], ["O", 0.7107, 0.6144, 0.6921], ["O", 0.3869, 0.4009, 0.8203], ["O", 0.1164, 0.2926, 0.9106], ["O", 0.1228, 0.3415, 0.831]]}, "structure_after_r2scan": {"lattice_angstrom": [[9.567, 5.524, 0.0], [-9.567, 5.524, 0.0], [0.0, 0.0, 46.697]], "sites_fractional": [["Ga", 0.9995, 0.4953, 0.6038], ["Ga", 0.1657, 0.8304, 0.6009], ["Ga", 0.0051, 0.002, 0.6014], ["Ga", 0.1694, 0.3331, 0.5998], ["Ga", 0.3347, 0.6661, 0.6014], ["Ga", 0.3358, 0.1645, 0.6003], ["Ga", 0.4995, 0.498, 0.6003], ["Ga", 0.6734, 0.8335, 0.5988], ["Ga", 0.5032, 0.0023, 0.6017], ["Ga", 0.668, 0.3316, 0.6011], ["Ga", 0.8324, 0.6647, 0.6005], ["Ga", 0.839, 0.1697, 0.6017], ["N", 0.1652, 0.6629, 0.5885], ["N", 0.3345, 0.9962, 0.5871], ["N", 0.1713, 0.1677, 0.5868], ["N", 0.3351, 0.5006, 0.587], ["N", 0.5035, 0.8344, 0.5881], ["N", 0.5015, 0.3324, 0.5873], ["N", 0.6663, 0.6639, 0.586], ["N", 0.8396, 0.0038, 0.5874], ["N", 0.6715, 0.1671, 0.5873], ["N", 0.8357, 0.4985, 0.588], ["N", 0.9991, 0.8322, 0.5874], ["N", 0.0025, 0.3341, 0.5871], ["Ga", 0.1657, 0.6655, 0.5461], ["Ga", 0.3336, 0.9993, 0.5454], ["Ga", 0.1673, 0.1668, 0.5452], ["Ga", 0.3336, 0.5002, 0.5453], ["Ga", 0.5001, 0.8338, 0.5458], ["Ga", 0.5003, 0.3332, 0.5454], ["Ga", 0.6666, 0.6659, 0.5448], ["Ga", 0.835, 0.0015, 0.5454], ["Ga", 0.6676, 0.1667, 0.5456], ["Ga", 0.8341, 0.4997, 0.5459], ["Ga", 0.9998, 0.8333, 0.5456], ["Ga", 1.0, 0.3338, 0.5456], ["N", 0.0, 0.5, 0.5315], ["N", 0.1667, 0.8333, 0.5315], ["N", 0.0, 0.0, 0.5315], ["N", 0.1667, 0.3333, 0.5315], ["N", 0.3333, 0.6667, 0.5315], ["N", 0.3333, 0.1667, 0.5315], ["N", 0.5, 0.5, 0.5315], ["N", 0.6667, 0.8333, 0.5315], ["N", 0.5, 0.0, 0.5315], ["N", 0.6667, 0.3333, 0.5315], ["N", 0.8333, 0.6667, 0.5315], ["N", 0.8333, 0.1667, 0.5315], ["Ga", 0.0, 0.5, 0.4896], ["Ga", 0.1667, 0.8333, 0.4896], ["Ga", 0.0, 0.0, 0.4896], ["Ga", 0.1667, 0.3333, 0.4896], ["Ga", 0.3333, 0.6667, 0.4896], ["Ga", 0.3333, 0.1667, 0.4896], ["Ga", 0.5, 0.5, 0.4896], ["Ga", 0.6667, 0.8333, 0.4896], ["Ga", 0.5, 0.0, 0.4896], ["Ga", 0.6667, 0.3333, 0.4896], ["Ga", 0.8333, 0.6667, 0.4896], ["Ga", 0.8333, 0.1667, 0.4896], ["N", 0.1667, 0.6667, 0.4759], ["N", 0.3333, 1.0, 0.4759], ["N", 0.1667, 0.1667, 0.4759], ["N", 0.3333, 0.5, 0.4759], ["N", 0.5, 0.8333, 0.4759], ["N", 0.5, 0.3333, 0.4759], ["N", 0.6667, 0.6667, 0.4759], ["N", 0.8333, 1.0, 0.4759], ["N", 0.6667, 0.1667, 0.4759], ["N", 0.8333, 0.5, 0.4759], ["N", 0.0, 0.8333, 0.4759], ["N", 1.0, 0.3333, 0.4759], ["Ga", 0.1667, 0.6667, 0.434], ["Ga", 0.3333, 1.0, 0.434], ["Ga", 0.1667, 0.1667, 0.434], ["Ga", 0.3333, 0.5, 0.434], ["Ga", 0.5, 0.8333, 0.434], ["Ga", 0.5, 0.3333, 0.434], ["Ga", 0.6667, 0.6667, 0.434], ["Ga", 0.8333, 1.0, 0.434], ["Ga", 0.6667, 0.1667, 0.434], ["Ga", 0.8333, 0.5, 0.434], ["Ga", 0.0, 0.8333, 0.434], ["Ga", 1.0, 0.3333, 0.434], ["N", 0.0, 0.5, 0.4203], ["N", 0.1667, 0.8333, 0.4203], ["N", 0.0, 0.0, 0.4203], ["N", 0.1667, 0.3333, 0.4203], ["N", 0.3333, 0.6667, 0.4203], ["N", 0.3333, 0.1667, 0.4203], ["N", 0.5, 0.5, 0.4203], ["N", 0.6667, 0.8333, 0.4203], ["N", 0.5, 0.0, 0.4203], ["N", 0.6667, 0.3333, 0.4203], ["N", 0.8333, 0.6667, 0.4203], ["N", 0.8333, 0.1667, 0.4203], ["Ga", 0.0, 0.5, 0.3784], ["Ga", 0.1667, 0.8333, 0.3784], ["Ga", 0.0, 0.0, 0.3784], ["Ga", 0.1667, 0.3333, 0.3784], ["Ga", 0.3333, 0.6667, 0.3784], ["Ga", 0.3333, 0.1667, 0.3784], ["Ga", 0.5, 0.5, 0.3784], ["Ga", 0.6667, 0.8333, 0.3784], ["Ga", 0.5, 0.0, 0.3784], ["Ga", 0.6667, 0.3333, 0.3784], ["Ga", 0.8333, 0.6667, 0.3784], ["Ga", 0.8333, 0.1667, 0.3784], ["N", 0.1667, 0.6667, 0.3647], ["N", 0.3333, 1.0, 0.3647], ["N", 0.1667, 0.1667, 0.3647], ["N", 0.3333, 0.5, 0.3647], ["N", 0.5, 0.8333, 0.3647], ["N", 0.5, 0.3333, 0.3647], ["N", 0.6667, 0.6667, 0.3647], ["N", 0.8333, 1.0, 0.3647], ["N", 0.6667, 0.1667, 0.3647], ["N", 0.8333, 0.5, 0.3647], ["N", 0.0, 0.8333, 0.3647], ["N", 1.0, 0.3333, 0.3647], ["H", 0.3333, 1.0, 0.3428], ["H", 0.1667, 0.1667, 0.3428], ["H", 0.3333, 0.5, 0.3428], ["H", 0.5, 0.8333, 0.3428], ["H", 0.6667, 0.6667, 0.3428], ["H", 0.6667, 0.1667, 0.3428], ["H", 0.8333, 0.5, 0.3428], ["H", 0.0, 0.8333, 0.3428], ["H", 1.0, 0.3333, 0.3428], ["Ga", 0.0024, 0.5076, 0.0002], ["Ga", 0.1645, 0.8357, 0.0012], ["Ga", 0.9999, 0.0007, 0.0017], ["Ga", 0.1633, 0.3301, 0.0015], ["Ga", 0.334, 0.6653, 0.0009], ["Ga", 0.3355, 0.1688, 0.998], ["Ga", 0.4973, 0.503, 0.0004], ["Ga", 0.6669, 0.8358, 0.9986], ["Ga", 0.4995, 0.9972, 0.9987], ["Ga", 0.6687, 0.337, 0.9982], ["Ga", 0.831, 0.6659, 0.998], ["Ga", 0.8336, 0.1674, 0.9997], ["N", 0.1701, 0.6721, 0.0139], ["N", 0.3351, 0.0028, 0.0127], ["N", 0.1699, 0.1671, 0.0139], ["N", 0.3283, 0.4969, 0.0148], ["N", 0.4998, 0.8323, 0.0137], ["N", 0.4999, 0.3346, 0.0122], ["N", 0.6665, 0.6688, 0.013], ["N", 0.8336, 0.0011, 0.0139], ["N", 0.6657, 0.1669, 0.0122], ["N", 0.8335, 0.5021, 0.0138], ["N", 0.9966, 0.8321, 0.0137], ["N", 0.9992, 0.3369, 0.013], ["Ga", 0.1673, 0.6674, 0.0557], ["Ga", 0.3343, 0.001, 0.055], ["Ga", 0.168, 0.1669, 0.0557], ["Ga", 0.3329, 0.4997, 0.0561], ["Ga", 0.5004, 0.8334, 0.0553], ["Ga", 0.5001, 0.3333, 0.0547], ["Ga", 0.6673, 0.6675, 0.0549], ["Ga", 0.8328, 0.9997, 0.0555], ["Ga", 0.6665, 0.167, 0.0547], ["Ga", 0.833, 0.5005, 0.0552], ["Ga", 0.9986, 0.8322, 0.0556], ["Ga", 0.9995, 0.3339, 0.0554], ["N", 0.0, 0.5, 0.0693], ["N", 0.1667, 0.8333, 0.0693], ["N", 0.0, 0.0, 0.0693], ["N", 0.1667, 0.3333, 0.0693], ["N", 0.3333, 0.6667, 0.0693], ["N", 0.3333, 0.1667, 0.0693], ["N", 0.5, 0.5, 0.0693], ["N", 0.6667, 0.8333, 0.0693], ["N", 0.5, 0.0, 0.0693], ["N", 0.6667, 0.3333, 0.0693], ["N", 0.8333, 0.6667, 0.0693], ["N", 0.8333, 0.1667, 0.0693], ["Ga", 0.0, 0.5, 0.1112], ["Ga", 0.1667, 0.8333, 0.1112], ["Ga", 0.0, 0.0, 0.1112], ["Ga", 0.1667, 0.3333, 0.1112], ["Ga", 0.3333, 0.6667, 0.1112], ["Ga", 0.3333, 0.1667, 0.1112], ["Ga", 0.5, 0.5, 0.1112], ["Ga", 0.6667, 0.8333, 0.1112], ["Ga", 0.5, 0.0, 0.1112], ["Ga", 0.6667, 0.3333, 0.1112], ["Ga", 0.8333, 0.6667, 0.1112], ["Ga", 0.8333, 0.1667, 0.1112], ["N", 0.1667, 0.6667, 0.1249], ["N", 0.3333, 1.0, 0.1249], ["N", 0.1667, 0.1667, 0.1249], ["N", 0.3333, 0.5, 0.1249], ["N", 0.5, 0.8333, 0.1249], ["N", 0.5, 0.3333, 0.1249], ["N", 0.6667, 0.6667, 0.1249], ["N", 0.8333, 1.0, 0.1249], ["N", 0.6667, 0.1667, 0.1249], ["N", 0.8333, 0.5, 0.1249], ["N", 0.0, 0.8333, 0.1249], ["N", 1.0, 0.3333, 0.1249], ["Ga", 0.1667, 0.6667, 0.1669], ["Ga", 0.3333, 1.0, 0.1669], ["Ga", 0.1667, 0.1667, 0.1669], ["Ga", 0.3333, 0.5, 0.1669], ["Ga", 0.5, 0.8333, 0.1669], ["Ga", 0.5, 0.3333, 0.1669], ["Ga", 0.6667, 0.6667, 0.1669], ["Ga", 0.8333, 1.0, 0.1669], ["Ga", 0.6667, 0.1667, 0.1669], ["Ga", 0.8333, 0.5, 0.1669], ["Ga", 0.0, 0.8333, 0.1669], ["Ga", 1.0, 0.3333, 0.1669], ["N", 0.0, 0.5, 0.1806], ["N", 0.1667, 0.8333, 0.1806], ["N", 0.0, 0.0, 0.1806], ["N", 0.1667, 0.3333, 0.1806], ["N", 0.3333, 0.6667, 0.1806], ["N", 0.3333, 0.1667, 0.1806], ["N", 0.5, 0.5, 0.1806], ["N", 0.6667, 0.8333, 0.1806], ["N", 0.5, 0.0, 0.1806], ["N", 0.6667, 0.3333, 0.1806], ["N", 0.8333, 0.6667, 0.1806], ["N", 0.8333, 0.1667, 0.1806], ["Ga", 0.0, 0.5, 0.2225], ["Ga", 0.1667, 0.8333, 0.2225], ["Ga", 0.0, 0.0, 0.2225], ["Ga", 0.1667, 0.3333, 0.2225], ["Ga", 0.3333, 0.6667, 0.2225], ["Ga", 0.3333, 0.1667, 0.2225], ["Ga", 0.5, 0.5, 0.2225], ["Ga", 0.6667, 0.8333, 0.2225], ["Ga", 0.5, 0.0, 0.2225], ["Ga", 0.6667, 0.3333, 0.2225], ["Ga", 0.8333, 0.6667, 0.2225], ["Ga", 0.8333, 0.1667, 0.2225], ["N", 0.1667, 0.6667, 0.2362], ["N", 0.3333, 1.0, 0.2362], ["N", 0.1667, 0.1667, 0.2362], ["N", 0.3333, 0.5, 0.2362], ["N", 0.5, 0.8333, 0.2362], ["N", 0.5, 0.3333, 0.2362], ["N", 0.6667, 0.6667, 0.2362], ["N", 0.8333, 1.0, 0.2362], ["N", 0.6667, 0.1667, 0.2362], ["N", 0.8333, 0.5, 0.2362], ["N", 0.0, 0.8333, 0.2362], ["N", 1.0, 0.3333, 0.2362], ["H", 0.3333, 1.0, 0.258], ["H", 0.1667, 0.1667, 0.258], ["H", 0.3333, 0.5, 0.258], ["H", 0.5, 0.8333, 0.258], ["H", 0.6667, 0.6667, 0.258], ["H", 0.6667, 0.1667, 0.258], ["H", 0.8333, 0.5, 0.258], ["H", 0.0, 0.8333, 0.258], ["H", 1.0, 0.3333, 0.258], ["Ta", 0.1831, 0.0041, 0.9369], ["O", 0.8646, 0.328, 0.6995], ["O", 0.5384, 0.7344, 0.6805], ["O", 0.3585, 0.6748, 0.7265], ["Ta", 0.5446, 0.3994, 0.8215], ["O", 0.1576, 0.3322, 0.6391], ["O", 0.4481, 0.7083, 0.8081], ["O", 0.13, 0.1073, 0.8497], ["Ta", 0.617, 0.9675, 0.9307], ["Ta", 0.5057, 0.1716, 0.6663], ["Ta", 0.294, 0.4729, 0.9398], ["O", 0.5438, 0.223, 0.8334], ["O", 0.2571, 0.3051, 0.736], ["Nd", 0.9869, 0.396, 0.8829], ["Nd", 0.1331, 0.4249, 0.7336], ["O", 0.2692, 0.5333, 0.7753], ["O", 0.3233, 0.5729, 0.8562], ["O", 0.5578, 0.9863, 0.8507], ["Ta", 0.0251, 0.3213, 0.6641], ["O", 0.0358, 0.2204, 0.6949], ["O", 0.6517, 0.3172, 0.6406], ["O", 0.6687, 0.8489, 0.9595], ["O", 0.7206, 0.1645, 0.8058], ["O", 0.405, 0.458, 0.9111], ["Nd", 0.0968, 0.0751, 0.732], ["O", 0.7178, 0.749, 0.8802], ["O", 0.9561, 0.0052, 0.7715], ["O", 0.8618, 0.1754, 0.8552], ["O", 0.5053, 0.5087, 0.6403], ["O", 0.4686, 0.516, 0.9621], ["O", 0.689, 0.3596, 0.9595], ["O", 0.6068, 0.1756, 0.7461], ["Nd", 0.6871, 0.9876, 0.6688], ["O", 0.9757, 0.4604, 0.6433], ["O", 0.8192, 0.6535, 0.9586], ["O", 0.3099, 0.8181, 0.6851], ["O", 0.1523, 0.834, 0.6405], ["O", 0.8532, 0.1535, 0.9606], ["O", 0.0576, 0.0244, 0.9116], ["Nd", 0.39, 0.9463, 0.7262], ["O", 0.7693, 0.3592, 0.8644], ["O", 0.7875, 0.9148, 0.825], ["Nd", 0.9242, 0.1485, 0.802], ["Nd", 0.9016, 0.9817, 0.8696], ["O", 0.7999, 0.6427, 0.6395], ["O", 0.8428, 0.3421, 0.9199], ["O", 0.3269, 0.1553, 0.9567], ["Ta", 0.1019, 0.6774, 0.7831], ["O", 0.285, 0.97, 0.8322], ["O", 0.7122, 0.8344, 0.6378], ["O", 0.3431, 0.1433, 0.6397], ["Ta", 0.7671, 0.1882, 0.7284], ["O", 0.8095, 0.009, 0.9148], ["O", 0.2725, 0.825, 0.7716], ["Nd", 0.2913, 0.3393, 0.8687], ["O", 0.3106, 0.6327, 0.9615], ["O", 0.0129, 0.8385, 0.8637], ["O", 0.3118, 0.0795, 0.7496], ["Nd", 0.5677, 0.2784, 0.9007], ["O", 0.1548, 0.312, 0.9603], ["Nd", 0.8156, 0.6117, 0.8669], ["Ta", 0.6905, 0.1718, 0.8445], ["O", 0.0141, 0.5519, 0.9616], ["O", 0.0358, 0.5574, 0.753], ["O", 0.7538, 0.0246, 0.7162], ["O", 0.7101, 0.5717, 0.819], ["O", 0.5951, 0.6805, 0.7607], ["O", 0.8616, 0.1735, 0.6422], ["Ta", 0.9769, 0.1306, 0.9355], ["O", 0.5157, 0.3116, 0.7847], ["O", 0.3373, 0.1629, 0.885], ["O", 0.5089, 0.8045, 0.9102], ["O", 0.5798, 0.0901, 0.6931], ["O", 0.1309, 0.5954, 0.8173], ["Ta", 0.8511, 0.4985, 0.9374], ["O", 0.0603, 0.9189, 0.6948], ["O", 0.2324, 0.9221, 0.906], ["O", 0.2004, 0.5222, 0.9122], ["Nd", 0.4626, 0.3057, 0.7368], ["O", 0.1561, 0.8549, 0.961], ["Ta", 0.3387, 0.6732, 0.6802], ["O", 0.3328, 0.0833, 0.6896], ["Nd", 0.8082, 0.4832, 0.6736], ["O", 0.1667, 0.4988, 0.6859], ["O", 0.5808, 0.3266, 0.692], ["O", 0.5292, 0.9096, 0.7636], ["Nd", 0.5428, 0.7759, 0.8546], ["O", 0.9787, 0.7387, 0.7892], ["Nd", 0.209, 0.719, 0.9281], ["Ta", 0.6479, 0.6587, 0.6594], ["O", 0.334, 0.6649, 0.6405], ["O", 0.9146, 0.2453, 0.7554], ["Nd", 0.6443, 0.6669, 0.9289], ["O", 0.0293, 0.022, 0.962], ["O", 0.5401, 0.4187, 0.8632], ["O", 0.608, 0.0937, 0.9061], ["O", 0.9884, 0.6064, 0.9046], ["Nd", 0.4568, 0.0675, 0.7923], ["Ta", 0.1649, 0.9813, 0.6616], ["Ta", 0.2019, 0.9934, 0.8633], ["O", 0.5272, 0.0294, 0.6409], ["Nd", 0.8009, 0.786, 0.7882], ["O", 0.7159, 0.5135, 0.9108], ["Ta", 0.2599, 0.522, 0.8173], ["Ta", 0.4521, 0.7168, 0.7648], ["O", 0.4965, 0.972, 0.9595], ["O", 0.0481, 0.0219, 0.6399], ["O", 0.707, 0.6121, 0.6918], ["O", 0.3847, 0.4201, 0.8197], ["O", 0.0672, 0.2545, 0.9046], ["O", 0.1161, 0.3412, 0.8267]]}, "definitions": "The barrier for holes is the channel's valence edge less the insulator's, and that for electrons is the insulator's conduction edge less the channel's. By our own rule, the glass's valence edge passes over one filled level for every 20 anions, which in oxides usually puts it 0.2 to 0.7 eV under the highest, and with nitrogen can put it further. Its conduction edge passes over up to as many empty levels that are spread over fewer than ten atoms.", "run_times": ["r²SCAN and HSE06 on the channel's crystal in our DFT code (4 atoms): 11 s on 16 vCPUs (Intel Xeon).", "melt, quench and vibrations of the glass with PET-MAD, 6 runs (96 atoms): 1,132 to 1,671 s each on 4 vCPUs (AMD EPYC, Intel Xeon).", "r²SCAN relaxation of the glass in our DFT code, 6 runs (96 atoms): 250 to 911 s each on 16 vCPUs (AMD EPYC, Intel Xeon).", "levels of the glass in our DFT code, once with HSE06 and twice with dielectric-dependent PBE0, 6 runs (96 atoms): 304 to 389 s each on 16 vCPUs (Intel Xeon).", "melt and quench of the insulator on the channel with PET-MAD, 10 runs (279 atoms): 977 to 1,792 s each on 16 vCPUs (AMD EPYC).", "r²SCAN relaxation of the stack in our DFT code, 10 runs (369 atoms): 523 to 951 s each on 16 vCPUs (AMD EPYC, Intel Xeon)."]}